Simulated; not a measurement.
{"formula": "K5Hg3F12", "space_group": "P-62m", "property": "magnetic moments under pressure", "method": {"name": "r²SCAN, from cells of slightly less and more volume with the shape and atoms relaxed, at 0 K", "program": "dft", "known_error": "In our tests of r²SCAN on three strongly magnetic metals, the net moment's fall with pressure was within 12% of the measured one in two of them, but three times too small in YFe₂, and in 29 crystals whose d ln m/d ln V was 1 or more, another meta-GGA found no magnetic order in half, and typically differed by a factor of two in the rest."}, "notes": ["The values leave out spin–orbit coupling.", "The remaining notes are on the crystal's structure and ground state.", "Without a U, r²SCAN can turn an insulating oxide or halide with moments into a metal.", "r²SCAN can give a metal moments that are too large, or that the real one lacks, and can choose the wrong order."], "caution": "The crystal's structure or ground state is in some doubt; see the notes after the results.", "structure": {"cell": {"a": 10.473, "c": 3.712}, "sites": [["K", "2c", "1/3", "2/3", 0], ["K", "3f", 0.2791, 0, 0], ["Hg", "3g", 0.658, 0, 0.5], ["F", "3f", 0.5245, 0, 0], ["F", "3f", 0.7963, 0, 0], ["F", "6k", 0.2107, 0.4471, 0.5]], "relaxed_in": "r²SCAN", "starting_structure": "a calculated one from the Alexandria database"}, "values": {"log_moment_slope_with_log_volume": 0.07, "hydrostatic_bulk_modulus_GPa": 34.9}, "ground_state": {"method": "r²SCAN", "program": "dft", "energy_above_hull_meV_per_atom": 4, "magnetic_order": "ferromagnetic", "kind_of_order_is_decided_in_this_method": false}, "notes_on_the_results": {"notes": ["With 2% less and more volume (steps of 0.02 in ln V), and the shape and atoms relaxed, in the same magnetic order, the pressure changes by +0.73 and −0.66 GPa, which is a bulk modulus of 34.9 GPa. Each 1% of volume changes a by 0.38% and c by 0.23%.", "The integral of the spin density's size, which is 0.06 μB per atom, changes by −0.15% when squeezed and by +0.14% when stretched, so d ln m/d ln V is 0.07. The net moment doesn't change.", "The remaining notes are on the crystal's structure and ground state.", "The magnetic order is undecided, since a rougher run with opposed spins, which are slight within the atomic spheres, ended near or below parallel spins and wasn't followed up."]}, "run_times": {"this_property": ["r²SCAN relaxation in a fixed cell, 5 runs (20 atoms, 325 k-points, spin-polarised): from 36 s (1 step) to 1.7 min (4 steps) on 16 vCPUs (Intel Xeon), summing to 5.7 min."]}}